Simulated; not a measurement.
{"formula": "Ca2HgAs2", "space_group": "Cmc2_1", "property": "band gap", "method": {"name": "HSE06, without phonons or spin–orbit coupling, but for the values that name the coupling", "program": "dft", "known_error": "In our tests on 27 semiconductors to which it gave under 1 eV, HSE06 missed the measured gap by 0.2 eV on average."}, "notes": ["The change that spin–orbit coupling makes to the gap is from HSE06 made self-consistent with it.", "In our tests on 16 gaps under 4 eV, HSE06 with the coupling was 0.2 eV narrower than measured on average, and it can be 1 eV narrower in an ionic crystal."], "values": {"band_gap_eV": 0.93, "gap_type": "direct", "valence_top_at": "Γ", "conduction_bottom_at": "Γ", "least_direct_gap_eV": 0.93, "band_gap_with_spin_orbit_eV": 0.88, "least_direct_gap_with_spin_orbit_eV": 0.88}, "structure": {"cell": {"a": 4.297, "b": 16.412, "c": 7.06}, "sites": [["Ca", "4a", 0, 0.0303, 0], ["Ca", "4a", 0, 0.1993, 0.3468], ["Hg", "4a", 0, 0.4007, 0.1673], ["As", "4a", 0, 0.1813, 0.7824], ["As", "4a", 0, 0.4335, 0.7853]], "relaxed_in": "r²SCAN+rVV10", "starting_structure": "a calculated one, made by putting other elements into a structure from the Materials Project or the Crystallography Open Database and relaxing it with the learned potential PET-OMat"}, "ground_state": {"method": "r²SCAN+rVV10", "program": "dft", "energy_above_hull_meV_per_atom": 0, "band_gap_eV": 0.64, "band_gap_with_spin_orbit_eV": 0.61, "magnetic_order": "none"}, "run_times": {"this_property": ["HSE06 single point, 2 runs (10 atoms): 14 s (36 k-points) and 28 s (80 k-points) on 16 vCPUs (Intel Xeon).", "HSE06+SOC single point (10 atoms, 36 k-points): 1.7 min on 16 vCPUs (Intel Xeon).", "Together these used 39 vCPU-minutes."]}}